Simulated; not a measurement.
{"material": "amorphous Ta₅₉Y₂₂Si₁₉ oxide", "nominal_atomic_percent": {"O": 68.6, "Si": 5.97, "Ta": 18.52, "Y": 6.91}, "how_its_cells_were_made": "The learned potential PET-MAD-S 1.6 cooled 6 melts of about 102 atoms (starting temperature 3900 to 4500 K) at 87 to 99 K/ps, with its pressure corrected to DFT's, to 45% of their starting temperature, and then to 300 K in a few ps. VASP, in r²SCAN+rVV10 without spin, then relaxed each glass's atoms and volume at 0 K. Springs kept the hot anions from pairing. So fast a quench leaves more disorder than a real glass has, and the composition may really crystallise or unmix.", "cell": "Number 4 of 6. One cell's values scatter about the glass's.", "atoms_in_the_cell": {"O": 70, "Si": 6, "Ta": 19, "Y": 7}, "structure": {"method": "A learned potential's quench, last relaxed in r²SCAN+rVV10 by our DFT code.", "cubic_cell_side_angstrom": 11.366, "positions_angstrom": {"O": [[6.67, 0.03, 8.91], [3.59, 9.87, 8.43], [9.63, 5.07, 11.32], [4.75, 7.62, 5.28], [9.69, 1.36, 8.26], [3.99, 8.09, 0.04], [0.85, 3.72, 0.86], [9.99, 11.02, 3.65], [5.75, 0.16, 1.46], [0.52, 2.74, 7.13], [4.83, 5.24, 7.49], [8.86, 2.27, 3.61], [2.09, 1.37, 1.08], [5.76, 4.59, 9.9], [2.25, 6.54, 4.91], [8.25, 7.36, 5.34], [8.24, 7.18, 2.87], [0.01, 2.71, 9.8], [10.78, 6.18, 5.28], [8.67, 3.61, 9.24], [10.69, 10.33, 8.91], [6.86, 2.32, 11.08], [2.41, 8.97, 1.76], [1.27, 6.94, 7.55], [10.74, 5.08, 8.25], [6.34, 7.06, 10.81], [10.83, 7.35, 0.79], [4.15, 1.54, 8.86], [4.34, 2.31, 0.12], [5.01, 4.04, 2.19], [4.3, 4.95, 4.97], [6.2, 8.34, 1.72], [6.02, 9.75, 11.05], [3.8, 1.3, 3.33], [2.45, 0.79, 6.92], [4.9, 10.21, 4.28], [0.29, 8.24, 3.76], [10.3, 5.46, 2.58], [1.16, 1.5, 4.81], [7.13, 6.9, 8.17], [4.13, 7.39, 8.98], [0.11, 9.68, 1.33], [9.72, 2.32, 0.56], [0.01, 1.7, 2.32], [6.35, 3.69, 6.04], [0.35, 0.14, 11.19], [4.05, 6.53, 3.0], [7.72, 1.3, 6.3], [3.75, 5.03, 0.29], [1.57, 6.16, 1.84], [8.52, 8.96, 0.39], [6.45, 1.69, 4.12], [3.06, 10.5, 11.01], [2.35, 3.62, 2.98], [10.76, 8.72, 6.21], [3.93, 2.85, 6.52], [9.24, 3.36, 6.41], [8.15, 4.65, 4.35], [11.29, 0.2, 6.6], [7.28, 4.61, 0.73], [8.61, 0.13, 1.15], [8.81, 10.48, 7.18], [1.72, 11.1, 2.98], [7.23, 10.3, 3.16], [0.83, 5.74, 10.55], [9.99, 7.62, 9.22], [1.98, 9.1, 5.68], [1.25, 8.35, 9.94], [6.55, 9.45, 6.44], [5.0, 0.36, 6.63]], "Si": [[5.55, 8.25, 0.21], [10.13, 11.26, 7.78], [1.05, 1.42, 6.43], [3.83, 6.47, 4.64], [4.83, 4.17, 6.29], [3.92, 1.43, 7.32]], "Ta": [[7.79, 2.85, 5.19], [5.36, 3.78, 0.26], [5.62, 6.21, 8.93], [6.89, 11.2, 7.14], [0.27, 2.05, 0.09], [5.45, 0.36, 3.34], [7.27, 10.15, 1.26], [0.78, 7.48, 5.8], [1.75, 10.74, 1.06], [8.38, 3.41, 11.05], [11.27, 5.33, 0.91], [9.22, 6.11, 4.14], [0.17, 6.57, 9.06], [3.39, 5.0, 2.1], [3.07, 8.81, 9.83], [9.63, 1.02, 2.53], [0.88, 7.98, 2.04], [10.19, 3.22, 8.02], [1.99, 1.77, 3.05]], "Y": [[0.38, 10.33, 4.72], [10.49, 9.34, 10.72], [8.23, 6.74, 0.77], [8.7, 8.22, 7.25], [4.04, 9.55, 6.27], [6.61, 8.39, 4.17], [5.09, 0.53, 10.46]]}}, "density": {"method": "The volume that VASP's r²SCAN+rVV10 gave after the learned potential's quench.", "known_error": "It was 4% from the measured density (root mean square) in 45 oxide glasses and dense films.", "g_per_cm3": 6.05}, "thermal_conductivity": {"method": "Calculated by the harmonic theory of Allen and Feldman, in r²SCAN+rVV10 without spin, by our plane-wave PAW DFT code. That relaxed the cell's atoms again at its volume, to 0.003 eV/Å, and found its force constants by perturbation theory, at 500 eV and Γ. They were interpolated to 4×4×4 wavevectors, with the long-ranged forces of the Born charges. A mode's diffusivity sums its couplings to the others by the heat flux, and we gave that sum's delta function a Gaussian's standard deviation of 1.1 meV, which is four spacings of the lower half of the modes. The modes have Bose–Einstein statistics, and the structure is frozen at every temperature. Anharmonicity, the long free paths of sound waves, any electrons' heat and a film's interfaces are left out.", "known_error": "It usually reads low, and it failed its check on films. For about 55 bulk oxide glasses at room temperature, it gave a median 0.8 of the measured value, and 0.65 to 1.1 for eight in ten. About a quarter of those were measured as diffusivities, which we multiplied by our own heat capacities. For 19 oxide and nitride films the median was 0.8 too, but that range was 0.5 to 1.6, and it predicted the changes between one laboratory's films no better than assuming none. In–Zn and In–Ga–Zn oxides read 0.45 to 0.75, and no oxide of Hf or Zr could be checked. Other temperatures are nearly unchecked, and the cold values can be much lower still, as Si₃N₄'s was at 100 K.", "cautions": ["Some of these results are doubtful; see the notes after them."], "at_300_k_w_per_m_k": 0.673, "along_x_y_and_z_at_300_k_w_per_m_k": [0.636, 0.736, 0.647], "by_temperature_w_per_m_k": {"100 K": 0.372, "150 K": 0.489, "200 K": 0.57, "250 K": 0.629, "300 K": 0.673, "400 K": 0.731, "500 K": 0.765, "600 K": 0.787}, "notes_on_the_results": {"cautions": ["In this cell, some interpolated modes away from Γ are imaginary, and are left out."]}}, "dielectric_response": {"method": "Perturbation theory in r²SCAN+rVV10 by our DFT code, on a shifted 2×2×2 mesh, with the ions' part from the harmonic modes at Γ. One soft mode can dominate that part in a cell.", "known_error": "These weren't themselves checked against measurements. In 356 oxide cells both constants were a median 2% above those of a method in VASP, whose static constant erred by about 25% against measured oxides. That one was 1.6 to 1.8 times too high for five of nine films with much La or Zr, and only 0.4 to 0.6 of the four highest measured constants, those of Nb₂O₅, SrTa₂O₆, LaLuO₃ and a bismuth borate.", "electronic_dielectric_constant": 3.64, "static_dielectric_constant": 14.3, "mean_born_charges_e": {"O": -2.25, "Si": 3.66, "Ta": 5.65, "Y": 4.0}}, "run_times": ["r²SCAN+rVV10 relaxation, perturbation theory with a field and Allen–Feldman sums in our DFT code (102 atoms): 585 s on 16 vCPUs (AMD EPYC)."]}